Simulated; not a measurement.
{"formula": "V6CrAl", "space_group": "Pm-3", "property": "Bader charges", "method": {"name": "r²SCAN, with Bader's analysis of the density", "program": "our DFT code", "known_error": "In our tests on over 100 crystals, our DFT code's and VASP's mean charges of an element differed by 0.01 e in the median, and by about 0.3 e at most, in perchlorates, where our DFT code's match a calculation with all the electrons."}, "notes": ["A Bader charge is not an oxidation state: in a salt it's usually smaller, and in an alloy it also counts how the atoms share the space.", "Our own script averages the atoms' charges, and gives any maximum of the density on a bond between two like atoms of a non-metal or metalloid to those atoms.", "Electrons between the atoms, as in an electride, count as an atom's unless the density has a maximum there.", "The remaining notes are on the crystal's structure and ground state.", "r²SCAN puts the magnetic metals Cr, Fe and Co too low in energy beside many of their compounds, so one that has been made can seem unstable, most of all where that element is among its competing phases.", "r²SCAN can give a metal moments that are too large, or that the real one lacks, and can choose the wrong order."], "values": {"mean_charges_e": {"V": 0.21, "Cr": -0.77, "Al": -0.48}, "mean_basin_volumes_Å3": {"V": 12.8, "Cr": 15.4, "Al": 14.8}}, "structure": {"cell": {"a": 4.744}, "sites": [["V", "6f", 0.2431, 0, 0.5], ["Cr", "1a", 0, 0, 0], ["Al", "1b", 0.5, 0.5, 0.5]], "relaxed_in": "r²SCAN", "starting_structure": "a calculated one from the Alexandria database"}, "ground_state": {"method": "r²SCAN", "program": "our DFT code", "energy_above_hull_meV_per_atom": 64, "magnetic_order": "ferrimagnetic"}, "run_times": {"this_property": ["Our DFT code, r²SCAN single point with Bader charges (8 atoms, 864 k-points, spin-polarised): 64 s on 4 vCPUs (AMD EPYC)."]}}